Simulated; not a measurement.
{"formula": "Ca2GdOsO6", "space_group": "C2/m", "property": "effective masses", "method": {"name": "r²SCAN without spin–orbit coupling or phonons, as the bare bands' conductivity masses, averaged over each edge's carriers at 300 K", "program": "The DFT code and BoltzTraP2 26.3.1", "known_error": "We have no test on magnets or on bands as narrow as its holes', whose masses depend strongly on the functional, and whose real carriers often hop as small polarons."}, "notes": ["A carrier's mass is the harmonic mean over directions.", "The distance to the next band is the least at one k-point, among the states within 0.1 eV of the edge.", "The masses are averaged over magnetic domains.", "Spin–orbit coupling on its heavy atoms can change the masses markedly.", "The moments are held in their order, which a real crystal may have lost at 300 K. Another order, even of nearly the same energy, can halve or double a heavy mass.", "The remaining notes are on the crystal's structure and ground state.", "With spin–orbit coupling a gap in r²SCAN is usually too narrow, so it needn't be nearer the real one than the gap without.", "The magnetic orders were compared without spin–orbit coupling, which is strong on Os, and can change which is lowest.", "r²SCAN can choose the wrong magnetic order, or give one to a crystal that really has none."], "caution": "Some of these results are doubtful; see the notes after them.", "structure": {"cell": {"a": 9.721, "b": 5.757, "c": 5.71, "beta": 123.79}, "sites": [["Ca", "4i", 0.2463, 0, 0.717], ["Gd", "2a", 0, 0, 0], ["Os", "2d", 0, 0.5, 0.5], ["O", "4i", 0.2738, 0, 0.1528], ["O", "8j", 0.0683, 0.2625, 0.3387]], "relaxed_in": "r²SCAN", "starting_structure": "a calculated one from the Open Quantum Materials Database"}, "values": {"electron_mass_mₑ": 0.9, "electron_masses_by_direction_mₑ": {"at 2° from the normal to the bc plane": 0.67, "along b": 1.1, "at 2° from c": 1.1}, "electron_density_of_states_mass_mₑ": 1.9, "effective_density_of_conduction_states_at_300_K_per_cm3": 6.8e+19, "distance_to_the_next_conduction_band_of_its_spin_eV": 0.28, "hole_mass_mₑ": 3.8, "hole_masses_by_direction_mₑ": {"at 5° from the normal to the bc plane": 2.2, "along b": 5.8, "at 5° from c": 6.1}, "hole_density_of_states_mass_mₑ": 4.6, "effective_density_of_valence_states_at_300_K_per_cm3": 2.4e+20, "distance_to_the_next_valence_band_of_its_spin_eV": 0.08}, "ground_state": {"method": "r²SCAN", "program": "dft", "energy_above_hull_meV_per_atom": 47, "magnetic_order": "antiferromagnetic"}, "notes_on_the_results": {"notes": ["The gap of these bands, 1.06 eV, is well under HSE06's, 2.28, so their edges may be other states than the real ones, or have other shapes.", "The magnetic cell is twice as large as the crystal's primitive cell. That folds the bands, so the next band can be the same one, brought from another wavevector.", "The remaining notes are on the crystal's structure and ground state.", "The crystal's relaxation began in space group P-1 with 10 atoms in the primitive cell, and ended within 0.03 Å of the higher symmetry of space group C2/m.", "Without a U, the gap in r²SCAN of a compound with moments on an open d shell can be several times too narrow."]}, "run_times": {"this_property": ["r²SCAN single point with band energies, 5 runs (20 atoms, 150 k-points, spin-polarised): from 27 s (bands at 320 k-points) to 48 s (bands at 300 k-points) on 16 vCPUs, summing to 3.3 min.", "BoltzTraP2, band interpolation and Boltzmann transport (20 atoms, 10 bands, 626 irreducible k-points): 9 s on 4 vCPUs (Intel Xeon).", "Together these used 54 vCPU-minutes."]}}